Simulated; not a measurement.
{"formula": "Pt6AuGa", "space_group": "P4/mmm", "property": "electric field gradients and quadrupole couplings", "method": {"name": "r²SCAN", "program": "dft", "known_error": "These runs use's own PAW data, which differ from the ground state's."}, "notes": ["The gradients are for atoms at rest. Vzz is the tensor's principal value of largest size. A coupling is the size of eQVzz/h, for the isotope's tabulated quadrupole moment Q (Stone, IAEA, INDC(NDS)-0833, 2021). A site's number counts its element's sites in the structure's order.", "Spin–orbit coupling is left out, which can move the gradients at and beside Pt and Au. In our tests it moved some heavy elements' by next to nothing, and Bi's in Bi₂Se₃ by over half."], "caution": "Some of these results are doubtful; see the notes after them.", "structure": {"cell": {"a": 3.944, "c": 7.903}, "sites": [["Pt", "1a", 0, 0, 0], ["Pt", "1b", 0, 0, 0.5], ["Pt", "4i", 0, 0.5, 0.2603], ["Au", "1c", 0.5, 0.5, 0], ["Ga", "1d", 0.5, 0.5, 0.5]], "relaxed_in": "r²SCAN", "starting_structure": "a calculated one from the Alexandria database"}, "values": {"sites": {"Pt1": {"Vzz_1e21_V_per_m2": 2.25, "asymmetry": 0.0}, "Pt2": {"Vzz_1e21_V_per_m2": -11.9, "asymmetry": 0.0}, "Pt3": {"Vzz_1e21_V_per_m2": -7.54, "asymmetry": 0.05}, "Au": {"Vzz_1e21_V_per_m2": 1.59, "asymmetry": 0.0, "Vzz_axis": "along c", "isotope": "197Au", "quadrupole_coupling_size_MHz": 21.0, "highest_NQR_line_MHz": 10.5}, "Ga": {"Vzz_1e21_V_per_m2": -1.56, "asymmetry": 0.0, "isotope": "69Ga", "quadrupole_coupling_size_MHz": 6.44, "highest_NQR_line_MHz": 3.22}}}, "ground_state": {"method": "r²SCAN", "program": "dft", "energy_above_hull_meV_per_atom": 55, "magnetic_order": "none"}, "notes_on_the_results": {"notes": ["At Au, a coarser mesh of k-points changes the gradient by 9%.", "By Löwdin's projections in the DFT code, Au's d orbitals hold 9.65 electrons, and dxy + dx²−y² − (dxz + dyz)/2 − dz² is −0.02, with z along the axis of Vzz. These counts move charge from anions to cations, so they compare only between sites with like neighbours, and to about 0.03 electron. A positive imbalance makes Vzz more positive, but uneven p orbitals, which aren't counted, often outweigh it.", "The gradient at Pt1, Pt2 and Pt3 is what is left of large parts that cancel.", "The gradient at Au is less sure than the known error says. Those of linear gold(I) were 11 to 38% too small, and those of square-planar gold(III) up to 1.9 mm/s off, most of all where the measured one is near zero.", "At Pt1, Pt2, Pt3 and Ga, a coarser mesh of k-points may change the gradient by up to a quarter, or by 0.04 × 10²¹ V/m² where it is small.", "We haven't compared a gradient at Pt1, Pt2 and Pt3 with measurement, so the known error doesn't cover it."]}, "run_times": {"this_property": ["r²SCAN single point with electric field gradients (8 atoms, 3,150 k-points): 86 s on 4 vCPUs (Intel Xeon).", "r²SCAN single point with electric field gradients on a coarser k-mesh as a check (8 atoms, 1,536 k-points): 39 s on 4 vCPUs (Intel Xeon).", "r²SCAN single point (8 atoms, 810 k-points): 25 s on 4 vCPUs (AMD EPYC).", "Together these used 10 vCPU-minutes."]}}